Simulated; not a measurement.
{"formula": "Tl3CeF7", "space_group": "Cm", "property": "relaxed structure and formation energy", "method": {"name": "r²SCAN", "program": "our DFT code", "known_error": "On oxides and halides in our tests, it missed measured formation enthalpies by 0.07 eV per atom and volumes by 1% on average. Its competing phases and elements may have used any of our builds. Put on one zero, their energies agreed within 0.13 meV per atom in nine of ten, but about one magnetic run in fifty ended in another state."}, "notes": ["The values with spin–orbit coupling rest on a further run, with no atom moved. All the others leave it out. In our tests on six compounds, our DFT code and VASP differed by 0.01 eV per atom on average in the coupling's effect on the formation energy.", "The hull is built from a list of measured and predicted phases of these elements, in the same method. Most of those were relaxed by a learned potential and then loosely by DFT, which in a few left the potential's cell as it was.", "Without spin–orbit coupling, which lowers free atoms of Tl, Pb, Bi and Po, the cohesive energy is too high.", "A label such as Tl1 counts that element's sites, in the structure's order.", "The formation energy is relative to hcp Tl, fcc Ce and F₂ molecules.", "Our list of phases has no other structure of this formula, so none was compared.", "Without spin–orbit coupling, the gap in r²SCAN of a halide of Tl or Pb is typically about 10% too narrow.", "With spin–orbit coupling a gap in r²SCAN is usually too narrow, so it needn't be nearer the real one than the gap without."], "structure": {"cell": {"a": 8.469, "b": 8.418, "c": 7.039, "beta": 118.34}, "sites": [["Tl", "2a", 0, 0, 0], ["Tl", "4b", 0.0114, 0.2478, 0.4747], ["Ce", "2a", 0.4594, 0, 0.9393], ["F", "2a", 0.1537, 0, 0.7662], ["F", "2a", 0.3745, 0, 0.1943], ["F", "2a", 0.6051, 0, 0.7441], ["F", "4b", 0.1483, 0.326, 0.1605], ["F", "4b", 0.3731, 0.2278, 0.7479]], "relaxed_in": "r²SCAN", "before_relaxation": {"source": "a calculated one from the Alexandria database", "space_group": "Cm", "cell": {"a": 8.874, "b": 8.666, "c": 7.247, "beta": 121.57}, "sites": [["Tl", "2a", 0, 0, 0], ["Tl", "4b", 0.0006, 0.2554, 0.4951], ["Ce", "2a", 0.452, 0, 0.9573], ["F", "2a", 0.1452, 0, 0.7631], ["F", "2a", 0.3649, 0, 0.1986], ["F", "2a", 0.6057, 0, 0.7906], ["F", "4b", 0.1349, 0.3278, 0.1901], ["F", "4b", 0.3647, 0.2208, 0.7593]]}}, "values": {"formation_energy_eV_per_atom": -2.885, "energy_above_hull_meV_per_atom": 0, "cohesive_energy_eV_per_atom": 4.37, "band_gap_eV": 1.83, "gap_is_direct": false, "least_direct_gap_eV": 1.84, "density_g_per_cm3": 6.66, "volume_Å3_per_atom": 20.08, "magnetic_order": "none", "formation_energy_with_spin_orbit_eV_per_atom": -2.834, "band_gap_with_spin_orbit_eV": 1.71, "least_direct_gap_with_spin_orbit_eV": 1.72, "dimensions_of_bonding": 3, "is_polar": true, "nearest_neighbours_Å": {"Ce–F": 2.18, "Tl–F": 2.54}, "neighbours": {"Tl1": "7 F at 2.54 to 3.01 Å", "Tl2": "7 F at 2.69 to 3.02 Å", "Ce": "7 F at 2.18 to 2.28 Å", "F1, F2, F3 and F5": "1 Ce at 2.23 to 2.28 Å and 3 Tl at 2.54 to 2.95 Å", "F4": "1 Ce at 2.18 Å and 3 Tl (1 at 2.88, 1 at 3.01 and 1 at 3.02 Å)"}, "shortest_distances_of_other_pairs_Å": {"Tl–Tl": 3.9}, "lowest_mixture_of_other_formulas": [{"formula": "TlCeF5", "space_group": "P2_1/c", "share_of_atoms": 0.636, "formation_energy_eV_per_atom": -3.451, "structure_is_from": "the Materials Project"}, {"formula": "TlF", "space_group": "Pbcm", "share_of_atoms": 0.364, "formation_energy_eV_per_atom": -1.882, "structure_is_from": "the Materials Project"}], "energy_above_that_mixture_meV_per_atom": -4}, "notes_on_the_results": {"notes": ["DFT reaches this structure both by itself and after a learned potential has taken the relaxation's first steps. No distortion of lower symmetry was looked for, except any that an order of spins or orbitals brings, so the crystal may be unstable against one.", "Through its 7 F, each Tl shares edges with 6 Tl and 3 Ce, and corners with 2 Tl and 1 Ce. Through its 7 F, Ce shares edges with 9 Tl, and corners with 3 Tl.", "No moments survive from a start with parallel spins.", "The band gap is indirect, from the zone-boundary point k = (0.5, 0.5, 0) to Γ. The least direct gap lies at the zone-boundary point k = (0.5, 0.5, 0). Here k is in the reciprocal axes of the conventional cell."]}, "run_times": {"relaxation_and_ground_state": ["The learned potential PET-MAD, first guess at the structure, which DFT may not use (11 atoms): 11 s on 4 vCPUs (Intel Xeon).", "Our DFT code, r²SCAN single point, 3 runs (11 atoms): from 9 s (32 k-points) to 12 s (36 k-points, spin-polarised) on 4 vCPUs (Intel Xeon), summing to 33 s.", "Our DFT code, r²SCAN relaxation, 2 runs (11 atoms, 7 steps): 15 s (32 k-points) and 20 s (45 k-points) on 4 vCPUs (Intel Xeon).", "Our DFT code, r²SCAN relaxation (11 atoms, 175 k-points, 2 steps): 30 s on 16 vCPUs (Intel Xeon).", "Our DFT code, r²SCAN single point with band energies (11 atoms, 45 k-points, bands at 107 k-points): 20 s on 16 vCPUs (Intel Xeon).", "Our DFT code, r²SCAN single point with band energies, 2 runs (11 atoms, 45 k-points): 15 s (bands at 15 k-points) and 16 s (bands at 28 k-points) on 4 vCPUs (Intel Xeon).", "Our DFT code, r²SCAN+SOC single point with band energies, 2 runs (11 atoms, 32 k-points): 11 s (bands at 11 k-points) and 16 s (with a search for the band edges over many further k-points) on 16 vCPUs (Intel Xeon).", "Together these used 28 vCPU-minutes."]}}